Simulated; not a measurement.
{"subject": "Segregation of Cu in place of Si to the coincidence interface of Pnma NiSi(010) with Ta-terminated WC-type TaN(0001)", "series": ["Guests in place of Si at the coincidence interface of Pnma NiSi(010) with Ta-terminated WC-type TaN(0001), in which the guest changes", "Cu in place of Si at the interfaces of NiSi (MnP type), in which the other material or the faces that meet changes"], "method": "Plane-wave PAW r²SCAN, at a cutoff of 510 eV, with no spin–orbit coupling, zero-point energy or entropy. The periodic cell has 277 sites and one guest for every 1.42 nm² of the interface, 7.6 Å from its images. Its size is fixed, and its second interface, whose atoms are held, is 12.4 Å away across the NiSi. The learned potential PET-MAD proposed forms at the interface from 98 starts. r²SCAN relaxed 7 of those forms, mostly the likeliest to be lowest. The perfect crystal, in a cell of 96 sites, was searched likewise. Throughout, the perfect crystal included, the guest replaces one Si atom. It may prefer another sort of site, which isn't compared here. A guest beside a vacancy wasn't tried, and a large one may lie lower there. Nor was it tried on the sites of the TaN or inside that, where it may lie lower. Relaxations ran to 0.015 eV/Å, looser than the program's default, on 3 k-points with a Gaussian smearing of 0.25 eV. Each energy is a single point on 19 k-points, at a smearing of 0.15 eV, with a search for lower electronic states, extrapolated to no smearing. In those the program solves a few k-points and interpolates to the rest, which isn't its default, and the search's trials take a coarser mesh. The other cells' meshes are about as dense. The other methods are such single points on r²SCAN's lowest structures, scaled to their own volume of NiSi: PBEsol (480 eV, lengths × 0.9978) and RPBE (480 eV, lengths × 1.0162). Neighbours are an element's atoms up to 1.25 times as far as its nearest. A segregation energy is a form's energy less that of the guest's lowest form in the perfect crystal, so a negative one means that the interface binds it. Whether the guest would dissolve or precipitate isn't tested.", "known_errors": "In our tests on 6 cases at interfaces, twice the area moved the lowest segregation energy by 0.04 eV on average (8% of the mean size, and at most 0.11 eV), and the change in the work of separation by 0.07 eV on average (8% of the mean size, and at most 0.18 eV). Harder searches on other potentials found a form over 0.05 eV lower, in the bulk or at the interface, in none of 20 random cases, and on the faces in 4 of 20. None of those tests had a compound wire or SiO2. ", "lab_check": "Too few measurements could be compared to pass or fail our segregation energies at interfaces. Against the only one, a loosely measured enthalpy at Al's interface with Al₂O₃, r²SCAN bound the guest too weakly, by 57% of the measured size.", "clean_interface": {"method": "r²SCAN", "surface_cells_of_wire_and_partner": [5, 19], "angle_between_their_shortest_lattice_vectors_deg": 7.4, "wire_strain_percent": 0, "partner_principal_strains_percent": [3.5, -3.0], "wire_thickness_A": 12.4, "partner_thickness_A": 10.9, "wire_atoms_in_a_full_layer": 20, "wire_atoms_added_at_the_interface": 4, "wires_outer_layers": [{"atoms": 24, "spacing_from_the_partners_first_layer_A": 2.2}], "pairs_across_the_interface": {"Ni-N": {"shortest_A": 3.49}, "Ni-Ta": {"shortest_A": 2.49, "within_3.53_A": {"pairs_per_nm2": 27.4, "mean_A": 2.88}}, "Si-N": {"shortest_A": 3.63}, "Si-Ta": {"shortest_A": 2.53, "within_3.37_A": {"pairs_per_nm2": 25.3, "mean_A": 2.79}}}, "work_of_separation_J_m2": 4.55, "parted_face": "The faces keep the interface's own arrangement or number of atoms, so they aren't both perfect.", "work_of_adhesion_against_a_perfect_face_J_m2": 4.51, "work_of_parting_one_layer_within_the_wire_J_m2": 3.08, "found_by": "learned potentials' searches over translations and the number of the wire's formula units, with the lowest forms relaxed in r²SCAN. The orientation and termination were chosen, and the interface was kept sharp.", "antisites": "The clean interface already has Si near a site of the crystal's Ni (1.1 Å from the plane). Sites here are named by their atoms in the clean cell. So a guest or vacancy in such an atom's place is really on the other sublattice, and its binding includes that antisite's removal, while the other element in its place restores the crystal's order."}, "in_the_perfect_crystal": [{"form": "in place of Si", "r²SCAN": {"site_without_the_guest": {"neighbours": "6 Ni at a mean 2.34 Å and 4 Si at a mean 2.91 Å", "Voronoi_volume_A3": 12.3}, "guest_to_neighbours_A": {"Ni": [2.4, 2.42, 2.42, 2.48, 2.48, 2.48], "Si": [2.53, 2.53, 3.03, 3.06]}, "guest_Voronoi_volume_A3": 13.0, "largest_move_of_the_host_A": 0.16, "guest_Bader_charge_e": 0.05}}], "at_the_interface": [{"form": "in place of Si, 1.1 Å from the plane", "such_places_per_nm2": 0.7, "r²SCAN": {"site_without_the_guest": {"neighbours": "3 Ni at a mean 2.40 Å, 2 Ta at a mean 2.65 Å and 5 Si at a mean 2.68 Å", "Voronoi_volume_A3": 13.5}, "guest_to_neighbours_A": {"Ni": [2.44, 2.54, 2.61, 3.01], "Si": [2.5, 2.52, 2.59, 2.69, 2.7], "Ta": [2.58, 2.67]}, "guest_Voronoi_volume_A3": 13.4, "largest_move_of_the_host_A": 0.14, "guest_Bader_charge_e": -0.2, "segregation_energy_eV": -0.91}}, {"form": "in place of Si, 1.2 Å from the plane (the roomiest site)", "such_places_per_nm2": 0.7, "r²SCAN": {"site_without_the_guest": {"neighbours": "4 Ni at a mean 2.46 Å, 4 Si at a mean 2.75 Å and 3 Ta at a mean 2.80 Å", "Voronoi_volume_A3": 13.9}, "guest_to_neighbours_A": {"Si": [2.41, 2.54, 2.75, 2.92], "Ni": [2.47, 2.54, 2.63, 2.67], "Ta": [2.66, 2.78, 2.82]}, "guest_Voronoi_volume_A3": 13.8, "largest_move_of_the_host_A": 0.15, "guest_Bader_charge_e": -0.24, "segregation_energy_eV": -0.86}}, {"form": "in place of Si, 1.1 Å from the plane", "such_places_per_nm2": 0.7, "r²SCAN": {"site_without_the_guest": {"neighbours": "3 Ni at a mean 2.31 Å, 5 Si at a mean 2.67 Å and 3 Ta at a mean 2.80 Å", "Voronoi_volume_A3": 12.5}, "guest_to_neighbours_A": {"Si": [2.34, 2.46, 2.48, 2.7, 2.79], "Ni": [2.34, 2.38, 2.48], "Ta": [2.62, 2.64, 3.03]}, "guest_Voronoi_volume_A3": 12.3, "largest_move_of_the_host_A": 0.21, "guest_Bader_charge_e": -0.35, "segregation_energy_eV": -0.65}}, {"form": "in place of Si, 1.0 Å from the plane", "such_places_per_nm2": 0.7, "r²SCAN": {"site_without_the_guest": {"neighbours": "3 Ni at a mean 2.35 Å, 4 Si at a mean 2.66 Å and 3 Ta at a mean 2.79 Å", "Voronoi_volume_A3": 13.3}, "guest_to_neighbours_A": {"Si": [2.36, 2.47, 2.57, 2.86], "Ni": [2.39, 2.41, 2.52], "Ta": [2.6, 2.65, 3.19]}, "guest_Voronoi_volume_A3": 13.2, "largest_move_of_the_host_A": 0.13, "guest_Bader_charge_e": -0.31, "segregation_energy_eV": -0.44}}, {"form": "in place of Si, 1.1 Å from the plane", "such_places_per_nm2": 0.7, "r²SCAN": {"site_without_the_guest": {"neighbours": "4 Ni at a mean 2.40 Å, 4 Si at a mean 2.69 Å and 2 Ta at a mean 2.62 Å", "Voronoi_volume_A3": 12.9}, "guest_to_neighbours_A": {"Si": [2.42, 2.5, 2.67, 2.84], "Ni": [2.43, 2.51, 2.53, 2.56], "Ta": [2.59, 2.63, 3.21]}, "guest_Voronoi_volume_A3": 13.0, "largest_move_of_the_host_A": 0.16, "guest_Bader_charge_e": -0.3, "segregation_energy_eV": -0.42}}, {"form": "in place of Si, 3.2 Å from the plane", "such_places_per_nm2": 0.7, "r²SCAN": {"site_without_the_guest": {"neighbours": "5 Ni at a mean 2.32 Å and 4 Si at a mean 2.65 Å", "Voronoi_volume_A3": 12.4}, "guest_to_neighbours_A": {"Si": [2.32, 2.45, 2.56, 2.74], "Ni": [2.35, 2.39, 2.45, 2.51, 2.56]}, "guest_Voronoi_volume_A3": 12.9, "largest_move_of_the_host_A": 0.17, "guest_Bader_charge_e": 0.0, "segregation_energy_eV": -0.23}}, {"form": "in place of Si, 1.1 Å from the plane (the tightest site)", "such_places_per_nm2": 0.7, "r²SCAN": {"site_without_the_guest": {"neighbours": "6 Ni at a mean 2.33 Å, 3 Ta at a mean 2.76 Å and 6 Si at a mean 3.35 Å", "Voronoi_volume_A3": 11.7}, "guest_off_that_site_A": 0.34, "guest_to_neighbours_A": {"Ni": [2.25, 2.32, 2.32, 2.4, 2.49, 2.66], "Si": [2.59, 2.68, 3.1], "Ta": [2.67, 2.9, 3.21]}, "guest_Voronoi_volume_A3": 12.1, "largest_move_of_the_host_A": 0.4, "guest_Bader_charge_e": -0.16, "segregation_energy_eV": 0.84}}], "lowest_form": {"segregation_energy_eV": {"r²SCAN": -0.91, "PBEsol": -0.9, "RPBE": -0.83}, "agreement": "The methods agree on the sign. In r²SCAN, PBEsol and RPBE the interface binds the guest. They span 0.08 eV, or 9% of the largest."}, "cohesion": {"method": "The cell is parted between its two materials by 13 Å of vacuum, with a dipole correction, and relaxed. The change in the work of separation is the guest's energy on the faces less that in its lowest form at the interface (Rice and Wang's measure), so a positive one strengthens it and a negative one embrittles it. This is ideal brittle parting, with no plasticity, and it matters only as far as the guest gathers there. r²SCAN relaxed 13 of the potential's forms on the faces. The two materials stay joined at the cell's second interface.", "lab_check": "This sort missed its lab check, of the sign of a guest's effect on adhesion. With the guest in the lowest form that counted on either face, r²SCAN (in some cases r²SCAN+rVV10) had the right sign in 12 of 13 cases where it lowers a measured adhesion, and in 6 of 11 where it raises one (3 of 11 before we found values on oxides' faces unsound, and stopped counting them). With the guest kept on the wire's face those were 9 of 13 and 9 of 11. Most of the measurements are loose, and a bare face can be far more reactive than a real one.", "doubts": ["Some of these results are doubtful; see the notes after them."], "with_the_guest_on_the_face_of_the_wire": {"form": "in place of Si, 0.2 Å beneath the outermost plane of the face of NiSi", "r²SCAN": {"site_without_the_guest": {"neighbours": "4 Ni at a mean 2.39 Å and 4 Si at a mean 2.66 Å"}, "guest_to_neighbours_A": {"Si": [2.42, 2.46, 2.51, 2.84], "Ni": [2.56, 2.59, 2.6, 2.61]}, "largest_move_of_the_host_A": 0.24, "guest_Bader_charge_e": 0.08, "change_in_work_function_eV": 0.05, "segregation_energy_eV": -1.26}, "change_in_work_of_separation_eV_per_guest": {"r²SCAN": -0.35, "PBEsol": -0.32, "RPBE": -0.41}}, "with_the_guest_on_the_face_of_the_other_material": {"form": "1.9 Å beyond the outermost plane of the face of TaN, with one Si site left empty on the other face", "r²SCAN": {"site_without_the_guest": {"neighbours": "4 Ni at a mean 2.39 Å and 4 Si at a mean 2.66 Å"}, "guest_to_neighbours_A": {"Ta": [2.58, 2.59, 2.6], "N": [3.38]}, "largest_move_of_the_host_A": 0.28, "guest_Bader_charge_e": -0.42, "change_in_work_function_eV": -0.25}}, "notes_on_the_results": {"doubts": ["In r²SCAN, on the faces, the cell without the guest is magnetic, which may be an artefact.", "The clean NiSi parts more easily within itself, so this isn't where the joint would break, and its own atoms may also gain by staying on the other face."]}}, "structure": {"about": "The lowest form at the interface, relaxed in r²SCAN, in Å, from the guest outwards. The interface is normal to z.", "cell": [[5.11, 5.57, 0.0], [-15.33, 11.14, 0.0], [-0.8, 1.39, 23.283]], "atoms": "Cu 0.00 0.00 0.00; Ni 1.20 0.25 -2.10; Si -2.49 -0.22 -0.05; Si 0.66 -2.43 0.11; Ni -1.39 -0.55 -2.05; Ta -0.35 -1.27 2.22; Si 2.46 0.79 -0.04; Ni 0.95 2.40 -0.37; Ta 0.76 1.38 2.15; Si -1.30 2.36 0.06; Si -0.51 1.65 -2.07; Ni -1.61 -2.54 -0.19; Ta -2.19 1.10 2.20; Si 1.83 -1.96 -1.93; Ta 2.70 -0.93 2.12; N 1.08 -0.28 3.61; Si 0.18 -1.07 -3.67; Ni 3.57 -0.48 -1.77; Ni 2.96 -2.74 -0.02; Ni -3.54 2.00 -0.11; N -1.92 -0.58 3.63; Ta -3.29 -1.55 2.10; Si -3.07 -2.08 -2.02; N -0.82 2.06 3.65; Si -0.57 -3.79 -1.93; Ni -3.86 0.12 -1.96; Si -2.33 0.71 -3.67; Ta -1.11 3.74 2.25; Ta 1.61 -3.58 2.23; Ni 1.08 2.30 -3.73; Si 2.78 0.77 -3.62; Ta 3.74 1.72 2.22; N 0.00 -2.92 3.67; Ni -1.50 -2.61 -3.69; N 2.13 2.35 3.62; Si -2.85 3.47 -1.92; Ni 4.84 0.83 0.15; Ni -1.44 2.93 -3.69; Ni 0.99 -3.29 -3.60; Si 4.78 -1.46 -0.04; Ni -2.48 4.42 0.12; Si -4.98 -0.98 -0.08; Ta -0.28 -1.26 5.07; Ta 0.79 1.38 5.06; N 2.96 -2.61 3.65; N 4.04 0.02 3.64; Si 2.13 -5.01 0.06; Ni 1.16 0.16 -5.34; N -3.79 1.76 3.63; Ni -1.39 -0.51 -5.39; Ni 3.53 -2.63 -3.46; Ta -2.18 1.08 5.07; Ta -5.15 0.81 2.12; Si -0.54 1.67 -5.40; Ni -1.25 5.24 -1.87; Ta -4.08 3.40 2.16; Ta 2.68 -0.96 5.06; Ni -3.95 2.28 -3.60; Si -5.36 1.80 -1.79; Si 2.00 -2.03 -5.24; Ta 4.54 -3.25 2.23; N -4.86 -0.86 3.64; Si 4.50 -3.84 -1.79; Ta 5.73 -0.65 2.23; Si -4.91 -1.07 -3.60; Ta -3.25 -1.56 5.05; N -2.71 4.39 3.65; Si 5.20 -1.15 -3.50; Ni 6.10 0.05 -1.86; Ta -1.10 3.72 5.08; Ni 3.69 -0.53 -5.23; Ta 1.60 -3.60 5.09; Si 2.63 -4.83 -3.38; Ni 4.40 -4.74 0.22; Ni -5.73 3.07 0.05; Si -3.07 -2.03 -5.39; Ta 3.75 1.67 5.08; N 1.07 -0.28 6.50; Si -0.53 -3.90 -5.33; Ni -3.94 0.15 -5.33; N 1.91 -5.26 3.69; N -1.90 -0.58 6.50; N -0.82 2.06 6.51; Si -4.70 5.16 0.13; Ni 6.24 -3.20 0.04; Si -3.03 3.54 -5.29; Ni -3.76 5.73 -1.83; Si -7.02 1.12 -0.03; Si 0.25 -1.13 -7.04; N -0.01 -2.92 6.52; Ta -3.07 6.06 2.22; N 2.14 2.35 6.50; Ta -5.14 0.78 5.06; Ta 3.49 -5.98 2.23; Ni 3.62 -6.10 -1.73; Ta -4.06 3.42 5.07; N 5.92 -2.33 3.69; Si -4.80 4.46 -3.42; Ni -1.37 5.06 -5.29; Ni 1.08 2.25 -7.04; Si -2.38 0.73 -7.09; Si 7.04 -2.05 -1.71; Si 2.79 0.75 -6.98; Ni 1.13 -5.44 -5.17; Ta 4.56 -3.30 5.11; N 2.95 -2.62 6.52; Ta 5.64 -0.67 5.10; Ni -1.44 -2.63 -7.05; N 4.02 0.02 6.52; N -3.78 1.76 6.50; Ni 1.13 -3.32 -6.93; Ni 6.14 -3.36 -3.38; Ni -1.52 2.92 -7.09; Si -5.59 1.68 -5.20; N -6.76 1.44 3.66; N 4.81 -4.96 3.68; Si 4.54 -3.94 -5.05; N -5.69 4.08 3.66; Ni -6.49 2.96 -3.48; Ta -7.07 3.04 2.24; Ta -0.29 -1.26 7.94; Ta 0.79 1.38 7.95; Ni 3.63 -2.67 -6.78; N -4.85 -0.87 6.50; Si -7.34 0.78 -3.55; Ni -6.36 4.99 -1.73; Ta -2.17 1.08 7.95; N -2.70 4.40 6.52; Ni -4.07 2.28 -6.92; Ta 7.53 -3.05 2.25; Ni 6.24 -5.44 -1.64; Ta 2.67 -0.96 7.96; Ta -2.99 6.05 5.09; Si 5.22 -6.77 0.05; Ta 3.48 -5.95 5.12; Ta -6.00 5.74 2.23; N 1.87 -5.26 6.54; Ni -3.92 5.74 -5.11; Si -4.94 -1.14 -6.99; Ni 3.68 -6.11 -4.97; Si 5.30 -1.18 -6.81; Ta -3.25 -1.56 7.94; Ta 6.38 -5.57 2.21; Si 2.78 -4.88 -6.73; Ni 1.24 0.10 -8.68; Ta -1.09 3.72 7.96; Ta 1.60 -3.60 7.96; Ni -1.34 -0.51 -8.79; Si 7.11 -2.05 -5.02; Si -0.50 1.64 -8.79; Si -8.08 3.44 -1.81; Ta 3.74 1.67 7.97; N -4.62 6.74 3.69; Ni -7.90 4.26 0.24; Ni 8.70 -2.62 -0.11; N 5.91 -2.33 6.56; Si 5.31 -6.70 -3.30; Ta -7.03 3.12 5.10; Si -5.57 7.20 -1.72; Si 7.97 -4.73 0.07; Ni -9.09 2.06 -0.11; Si 2.35 -2.28 -8.74; Ni 3.81 -0.54 -8.57; N 1.04 -0.28 9.36; Si -3.04 -2.02 -8.72; Si -4.91 4.49 -6.75; Ta -5.12 0.79 7.96; N -6.74 1.46 6.53; Si -0.38 -3.98 -8.62; N 4.83 -4.97 6.56; Ta -4.04 3.42 7.95; Ni -4.09 0.13 -8.65; N -1.90 -0.58 9.36; N -5.67 4.10 6.53; Ta 7.51 -3.02 5.13; N -0.84 2.06 9.38; Ni -6.49 5.06 -5.04; Ni 6.25 -5.44 -5.00; Ni 6.16 -3.35 -6.67; Ni 8.72 -2.65 -3.33; Ta -5.95 5.76 5.11; Ta 4.55 -3.31 7.99; N 7.76 -4.68 3.70; Ta 5.63 -0.67 8.00; N -0.03 -2.91 9.36; Si 7.86 -4.86 -3.31; N 8.87 -2.05 3.70; Si -3.25 3.63 -8.59; N 2.15 2.35 9.38; Ni -6.60 2.98 -6.78; Ni -9.09 2.24 -3.43; Ta 6.43 -5.66 5.12; Ni 1.25 -5.53 -8.34; Ni -1.54 5.13 -8.59; N -8.64 3.82 3.67; Si -7.47 0.82 -6.83; N 2.96 -2.61 9.38; N -3.73 1.77 9.36; N 4.01 0.02 9.42; Si -8.18 3.55 -5.07; Si 4.62 -3.95 -8.36; Si 0.44 -1.21 -10.33; Si -5.64 7.24 -5.02; Ta -2.97 6.06 7.99; N -4.59 6.74 6.55; Si -5.73 1.75 -8.61; N 0.26 4.69 9.38; Ta 3.48 -5.95 8.00; Ta -9.98 2.84 2.23; Ni 1.16 2.31 -10.33; Ni -1.31 -2.67 -10.24; N -2.67 4.41 9.38; Si 2.85 0.75 -10.30; Si -2.67 0.72 -10.35; Ni -1.82 2.89 -10.21; Si 5.26 -6.67 -6.67; Ta -0.31 -1.27 10.79; Ni 1.27 -3.60 -10.24; N 1.87 -5.26 9.41; Ta 0.72 1.40 10.84; Ni -4.01 5.88 -8.40; Ni 3.71 -6.13 -8.41; Ta -7.01 3.12 7.99; Ta -2.15 1.04 10.87; Si -0.12 4.33 -10.26; Ta 2.62 -0.95 10.82; N 7.78 -4.69 6.57; N 8.86 -2.05 6.57; Si 7.12 -2.21 -8.41; Ni 8.71 -2.63 -6.65; N 5.89 -2.32 9.44; Si 7.87 -4.80 -6.66; Ta 7.51 -3.02 8.02; Ta -3.25 -1.60 10.81; Si 4.76 -1.79 -10.25; Ta 1.55 -3.54 10.78; Ni -4.34 2.55 -10.29; N -8.63 3.81 6.56; Ta -5.94 5.76 7.99; Ta -1.10 3.72 10.84; Ta -9.98 2.83 5.12; Ni -9.18 2.29 -6.72; N -6.71 1.46 9.41; Ta 3.74 1.67 10.91; N -5.63 4.07 9.38; N 4.82 -4.97 9.43; Ni 6.28 -5.43 -8.28; Ni -6.52 5.11 -8.32; Ta 6.44 -5.67 8.02; Ni 3.75 -3.95 -10.41; Ta -5.05 0.80 10.82; Ta -4.01 3.45 10.78; Si 2.33 -6.01 -10.28; Ta 4.51 -3.29 10.87; Si -5.03 4.87 -10.07; Si -8.22 3.56 -8.38; Ta 5.64 -0.65 10.93; Ni 6.26 -3.59 -10.11; N -4.56 6.73 9.42; Ni -6.75 3.18 -10.14; Ta -4.86 8.40 8.01; Si -7.60 0.95 -10.23; Ta -2.91 6.09 10.93; Ta 3.47 -5.95 10.87; Si 5.24 -6.39 -10.17; N 8.87 -2.05 9.44; Ta -6.99 3.14 10.88; Si 9.59 -3.78 -8.43; N -8.62 3.79 9.45; Ni 8.62 -2.56 -10.11; Ta 7.44 -2.98 10.92; Ta -5.96 5.71 10.84; N -7.57 6.45 9.46; Ta 6.38 -5.66 10.93; Si 7.66 -5.54 -10.19; Ni -9.31 2.49 -10.07; Ta -4.90 8.33 10.91"}, "run_times": ["relaxations with the learned potential PET-MAD, which propose the guest's sites, 3 runs (96 to 277 atoms): 59 to 923 s each on 16 vCPUs (AMD EPYC, Intel Xeon).", "r²SCAN relaxation, 2 runs (96 atoms): 110 to 144 s each on 8 vCPUs (AMD EPYC).", "r²SCAN single point, with a search for lower electronic states, in the DFT code, 2 runs (96 atoms): 388 to 654 s each on 8 vCPUs (AMD EPYC).", "PBEsol stresses of the perfect crystal, for its lattice, in the DFT code (8 atoms): 54 s on 16 vCPUs (AMD EPYC).", "PBEsol single point, with a search for lower electronic states, in the DFT code, 2 runs (96 atoms): 303 to 321 s each on 8 vCPUs (AMD EPYC, AMD EPYC 9755).", "RPBE stresses of the perfect crystal, for its lattice, in the DFT code (8 atoms): 49 s on 16 vCPUs (AMD EPYC).", "RPBE single point, with a search for lower electronic states, in the DFT code, 2 runs (96 atoms): 293 to 455 s each on 8 vCPUs (AMD EPYC, AMD EPYC 9755).", "r²SCAN relaxation, 9 runs (277 atoms): 637 to 1,720 s each on 16 vCPUs (AMD EPYC, Intel Xeon, Intel Xeon 6975P-C, Intel Xeon Platinum 8488C).", "r²SCAN single point, with a search for lower electronic states, in the DFT code, 2 runs (277 atoms): 90 to 620 s each on one H200.", "r²SCAN single point, with a search for lower electronic states, in the DFT code, 9 runs (277 atoms): 87 to 735 s each on one H100.", "PBEsol single point, with a search for lower electronic states, in the DFT code, 3 runs (277 atoms): 45 to 83 s each on one H100.", "PBEsol single point, with a search for lower electronic states, in the DFT code, 2 runs (277 atoms): 42 to 70 s each on one H200.", "RPBE single point, with a search for lower electronic states, in the DFT code, 3 runs (277 atoms): 50 to 103 s each on one H100.", "RPBE single point, with a search for lower electronic states, in the DFT code, 2 runs (277 atoms): 54 to 83 s each on one H200.", "r²SCAN relaxation (277 atoms): 28 s on one H200.", "r²SCAN relaxation, 14 runs (277 atoms): 28 to 45 s each on one H100."]}